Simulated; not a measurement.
{"formula": "C18H14Cl2CoN2", "space_group": "P2/c", "property": "refractive index and optical absorption", "method": {"name": "r²SCAN+rVV10 by independent particles, moved to HSE06's gap, without excitons, local fields, phonons or spin–orbit coupling", "program": "dft", "known_error": "We have no test on magnets, and in our tests on 54 other crystals with direct gaps over 1.2 eV, it missed the refractive index measured below the gap by 3% on average."}, "notes": ["In a magnet one shift for all transitions is crude, and those within an ion's own shell, which colour many such crystals, are missing.", "The onsets share the error of HSE06's gap. In our tests on 44 magnetic insulators of 3d metals, HSE06 missed the measured gap, mostly an edge of absorption, by 0.7 eV on average, and was usually too wide.", "The remaining notes are on the crystal's structure and ground state.", "Without a U, the gap in r²SCAN+rVV10 of a compound with moments on an open d shell can be several times too narrow.", "r²SCAN+rVV10 can choose the wrong magnetic order, or give one to a crystal that really has none."], "structure": {"cell": {"a": 7.439, "b": 7.004, "c": 16.288, "beta": 117.58}, "sites": [["N", "4g", 0.1415, 0.0179, 0.3629], ["H", "4g", 0.0654, 0.359, 0.4078], ["H", "4g", 0.1581, 0.4682, 0.5671], ["H", "4g", 0.165, 0.1972, 0.7823], ["H", "4g", 0.3274, 0.2541, 0.6997], ["H", "4g", 0.3419, 0.4226, 0.9086], ["H", "4g", 0.4139, 0.0805, 0.1753], ["H", "4g", 0.4268, 0.3235, 0.0723], ["Co", "2e", 0, 0.1884, 0.25], ["C", "4g", 0.1417, 0.2642, 0.4665], ["C", "4g", 0.1893, 0.0775, 0.4511], ["C", "4g", 0.1921, 0.3239, 0.5549], ["C", "4g", 0.2, 0.1554, 0.8522], ["C", "4g", 0.2897, 0.2008, 0.6312], ["C", "4g", 0.2918, 0.0464, 0.0284], ["C", "4g", 0.302, 0.2843, 0.9249], ["C", "4g", 0.3387, 0.0184, 0.6182], ["C", "4g", 0.3468, 0.2303, 0.0131], ["Cl", "4g", 0.2517, 0.3688, 0.254]], "relaxed_in": "r²SCAN+rVV10", "starting_structure": "a measured one from the Crystallography Open Database"}, "values": {"refractive_index_at_long_wavelengths": 1.84, "electronic_permittivity": 3.37, "refractive_index_at_589_nm": 1.89, "refractive_index_at_589_nm_by_polarisation": {"at 11° from a": 1.66, "along b": 1.97, "at 16° from c": 2.01}, "birefringence_at_long_wavelengths": 0.315, "birefringence_at_589_nm": 0.352, "abbe_number": 22, "onset_of_direct_absorption_at_1_per_μm_eV": 3.61, "onset_above_band_gap_eV": 0.03, "onset_of_direct_absorption_at_10_per_μm_eV": 3.63, "direct_absorption_at_589_nm_per_μm": 0, "efficiency_of_an_ideal_solar_cell_0.5_μm_thick_by_direct_absorption_percent": 0.5}, "ground_state": {"method": "r²SCAN+rVV10", "program": "dft", "energy_above_hull_meV_per_atom": 187, "magnetic_order": "antiferromagnetic"}, "notes_on_the_results": {"notes": ["Every transition is moved up by 1.71 eV, which makes the least direct gap 3.61 eV, as in HSE06. The band gap in HSE06 is 3.58 eV, and without phonons nothing is absorbed between the two.", "The transition across r²SCAN+rVV10's least direct gap is weak: its Kane energy 2|p|²/m is 0.08 eV, as a mean over polarisations. That is summed over the 2 transitions within about 0.03 eV of the lowest. The first transition at that point whose mean Kane energy is 1 eV or more lies 1.65 eV higher. But absorption is strong just above that gap, so the transition across the least direct gap doesn't describe the edge.", "Some polarisation reaches 1 per μm at 3.61 eV, and each has done so by 4.21 eV. But they don't all reach it at once until 4.39 eV.", "Up to 11 eV, the mean ε₂, smoothed by 0.1 eV, has 6 peaks, of which the lowest in energy and the most prominent are 0.46 at 4.4 eV, 4.8 at 6.3 eV, 4.7 at 7.0 eV and 1.9 at 9.2 eV.", "The remaining notes are on the crystal's structure and ground state.", "Its volume ends 6% smaller than in the measured structure from which it began. The calculation leaves out thermal and zero-point expansion.", "The spins lie 7.0 Å or more apart and hardly couple, so they would be paramagnetic at all but the lowest temperatures."]}, "run_times": {"this_property": ["HSE06 single point (148 atoms, 4 k-points, spin-polarised): 51 s on 32 vCPUs (AMD EPYC).", "r²SCAN+rVV10 single point with independent-particle optics (148 atoms, 32 k-points, 634 bands, k·p interpolation between the k-points, spin-polarised): 6.2 min on 16 vCPUs (Intel Xeon).", "r²SCAN+rVV10 single point with independent-particle optics (148 atoms, 32 k-points, 1 k-point for the optics, 211 empty bands, spin-polarised): 6.5 min on 16 vCPUs (Intel Xeon).", "Together these used 3.9 vCPU-hours."]}}